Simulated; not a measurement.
{"formula": "FeAsS", "space_group": "Pmn2_1", "property": "magnetic ground state among collinear orders", "method": {"name": "r²SCAN", "program": "dft", "known_error": "On metals of V to Ni other than oxides and halides in our tests, it told rightly whether a magnet has a net moment or is an antiferromagnet in 82 of 96, made strong magnets' net moments 14% too large on average, and gave moments to 13 of 22 that have no magnetic order. Its competing phases and elements may have used any of our builds. Put on one zero, their energies agreed within 0.13 meV per atom in nine of ten, but about one magnetic run in fifty ended in another state."}, "notes": ["The moments are spins alone, and a site's is that within a sphere whose radius is about 0.4 of its atom's shortest bond.", "Plain r²SCAN's moments in the antiferromagnetic metals that we tested were about right where the measured ones are large, but 1 to 2 μB too high where those are about 2 μB or less. Plain r²SCAN also gives moments, small or large, to many metals that have no magnetic order."], "caution": "Some of these results are doubtful; see the notes after them.", "structure": {"cell": {"a": 3.235, "b": 5.696, "c": 4.794}, "sites": [["Fe", "2a", 0, 0.2365, 0], ["As", "2a", 0, 0.6174, 0.1851], ["S", "2a", 0, 0.8789, 0.807]], "relaxed_in": "r²SCAN", "starting_structure": "a calculated one from the Open Quantum Materials Database"}, "values": {"magnetic_order": "antiferromagnetic", "kind_of_order_is_decided_in_this_method": true, "net_moment_μB_per_formula_unit": 0.0, "site_moments_μB": {"Fe": [1.07, -1.07], "S": [0.04, -0.04]}, "list_of_orders": [{"order": "the ground state's order (spins opposed in none of the Fe–Fe pairs at 3.23 Å, all at 3.95 Å, all at 4.16 Å and none at 5.69 Å)", "energy_meV_per_magnetic_atom": -21}, {"order": "spins opposed in none of the Fe–Fe pairs at 3.23 Å, none at 3.95 Å, all at 4.16 Å and all at 5.69 Å", "energy_meV_per_magnetic_atom": -16.5}, {"order": "spins opposed in none of the Fe–Fe pairs at 3.23 Å, all at 3.95 Å, none at 4.16 Å and all at 5.69 Å", "energy_meV_per_magnetic_atom": -15.0}, {"order": "spins opposed in none of the Fe–Fe pairs at 3.23 Å, half at 3.95 Å, half at 4.16 Å and all at 5.69 Å", "energy_meV_per_magnetic_atom": -10.7}, {"order": "parallel spins", "energy_meV_per_magnetic_atom": 0}, {"order": "spins opposed in all of the Fe–Fe pairs at 3.23 Å, half at 3.95 Å, half at 4.16 Å and all at 5.69 Å", "energy_meV_per_magnetic_atom": 76}]}, "ground_state": {"method": "r²SCAN", "program": "dft", "energy_above_hull_meV_per_atom": 15}, "notes_on_the_results": {"notes": ["By their coarse meshes of k-points, the list's energies can be several meV off.", "Another structure of this formula, a measured one (COD 9016639) in space group P2_1/c, lies 10 meV per atom below the crystal.", "Spins are parallel out to 3.24 Å, and opposed in all of the Fe–Fe pairs at 3.95 Å and in all at 4.17 Å. The spins form alternating (010) layers, 2.7 to 3.0 Å apart.", "This is the lowest state found from 18 collinear starts. The list's distances and energies, per Fe, are from rougher runs with fewer k-points, on the structure relaxed from parallel spins. With the two compared states relaxed and with the full k-points, this state lies 20 meV per Fe below parallel spins. The list leaves out further states, from −9.9 up."]}}